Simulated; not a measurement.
{"formula": "V4Ga3Al", "space_group": "Pm", "property": "altermagnetism and spin splitting", "method": {"name": "r²SCAN", "program": "dft", "known_error": "Its classing of a given order agreed with a second analysis for all 137 antiferromagnets in our tests, so it is as sure as the calculated order and structure."}, "notes": ["These values belong to the calculated collinear order, which may well not be the real one, and another order would have others.", "In the calculated order, spins are opposed in all of the V4–V5 pairs at 2.57 Å and in all of the V2–V5 pairs at 2.57 Å. An element's sites are numbered as they come in the structure. The real crystal's pattern can be another.", "The remaining notes are on the crystal's structure and ground state.", "A non-collinear magnetic order, of which none was calculated, may be lower.", "r²SCAN can give a metal moments that are too large, or that the real one lacks, and can choose the wrong order.", "r²SCAN's large moments on V made several metals' volumes over 5% too large in our tests."], "values": {"is_altermagnet": false, "largest_spin_moment_within_a_sphere_μB": 1.68, "best_other_order_less_best_altermagnet_meV_per_magnetic_atom": -61}, "structure": {"cell": {"a": 5.133, "b": 8.616, "c": 5.284, "beta": 97.27}, "sites": [["V", "1a", 0, 0, 0], ["V", "1a", 0.4782, 0, 0.2613], ["V", "1b", 0.0027, 0.5, 0.9923], ["V", "1b", 0.482, 0.5, 0.2633], ["V", "2c", 0.2992, 0.2507, 0.4404], ["V", "2c", 0.7795, 0.2526, 0.7149], ["Ga", "1a", 0.4993, 0, 0.749], ["Ga", "1b", 0.9929, 0.5, 0.4868], ["Ga", "2c", 0.2885, 0.248, 0.9487], ["Ga", "2c", 0.7855, 0.2489, 0.2209], ["Al", "1a", 0.9946, 0, 0.4949], ["Al", "1b", 0.4853, 0.5, 0.7547]], "relaxed_in": "r²SCAN", "starting_structure": "a calculated one from the Alexandria database"}, "ground_state": {"method": "r²SCAN", "program": "dft", "energy_above_hull_meV_per_atom": 38, "magnetic_order": "antiferromagnetic"}, "notes_on_the_results": {"notes": ["It isn't an altermagnet, since a translation takes one spin's atoms to the other's, which makes the two spins' bands the same at every k-point. Of the orders that were searched, the best altermagnet lies 61 meV per V higher. That compares the best order of each sort on the structure and k-points of the search's rougher runs, and so leaves out what each gains by relaxing.", "The remaining notes are on the crystal's structure and ground state.", "The crystal's relaxation began in space group Pmn2_1 with 16 atoms in the primitive cell, and didn't keep that symmetry."]}}